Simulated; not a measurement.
{"formula": "Nb3Al", "space_group": "Pm-3n", "property": "sound speeds, the Debye temperature, and rough estimates of the thermal conductivity", "method": {"name": "Christoffel's equation for sound, starting from the crystal as relaxed in BEEF-vdW", "program": "VASP 6.6.1", "in_general": "The elastic constants, from strained cells in the ground state's own method, give the speeds and the Debye temperature. Cahill's model gives the conductivity of a glass, and Slack's formula a rough one for the crystal, with no scattering calculated and the anharmonicity guessed from Poisson's ratio. In our test on 51 measured crystals, with r²SCAN's elastic constants, Slack's was typically off by a factor of 2.6, either way. The ground state's own program gives the stresses. Our own scripts fit the elastic constants to them, and apply the published formulas."}, "structure": {"cell": {"a": 5.201}, "sites": [["Nb", "6c", 0.25, 0, 0.5], ["Al", "2a", 0, 0, 0]], "relaxed_in": "BEEF-vdW", "starting_structure": "a calculated one from the Materials Project"}, "values": {"longitudinal_sound_speed_of_a_polycrystal_in_km/s": null, "shear_sound_speed_of_a_polycrystal_in_km/s": null, "Debye_mean_of_the_sound_speeds_in_km/s": null, "highest_sound_speed_in_any_direction_in_km/s": null, "lowest_sound_speed_in_any_direction_in_km/s": null, "acoustic_impedance_of_a_polycrystal_in_MRayl": null, "Debye_temperature_from_the_elastic_constants_in_K": null, "least_lattice_thermal_conductivity_at_300_K_by_Cahill's_model_in_W/(m_K)": null, "lattice_thermal_conductivity_at_300_K_by_Slack's_formula_in_W/(m_K)": null}, "notes_on_the_results": {"notes": ["Sound, from the elastic constants by VASP's BEEF-vdW: not settled. Two cells with opposite strains lie on average 2.29 meV per atom lower than they would if their stress were linear in the strain, so the stresses give no reliable elastic constants. That happens where a strain of that size tips the atoms towards another arrangement."]}, "run_times": {"this_calculation": ["The learned potential PET-OMat, finite-difference Hessian to precondition DFT's relaxation, 3 runs (8 atoms): 1 to 10 s each on 4 vCPUs (AMD EPYC), summing to 21 s.", "VASP, BEEF-vdW relaxation in a fixed cell for the elastic constants, 3 runs (8 atoms, 13×13×13 k-mesh): from 2.2 min (1 step) to 56 min (6 steps) on 16 vCPUs (AMD EPYC), summing to 82 min.", "VASP, BEEF-vdW single point for the elastic constants (8 atoms, 13×13×13 k-mesh): 77 s on 16 vCPUs (AMD EPYC).", "Together these used 22 vCPU-hours."]}}